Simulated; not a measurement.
{"formula": "Ag3(SeO4)F", "space_group": "P-43m", "property": "band gap", "method": {"name": "HSE06, without phonons or spin–orbit coupling, but for the values that name the coupling", "program": "dft", "known_error": "In our tests on 80 compounds of Cu or Ag, HSE06 missed the measured gap by 0.35 eV on average, and was usually too narrow."}, "values": {"band_gap_eV": 2.0, "gap_type": "indirect", "valence_top_at": "M", "conduction_bottom_at": "Γ", "least_direct_gap_eV": 2.94, "least_direct_gap_at": "Γ", "band_gap_with_spin_orbit_eV": 1.97}, "structure": {"cell": {"a": 5.101}, "sites": [["Ag", "3c", 0, 0.5, 0.5], ["Se", "1a", 0, 0, 0], ["O", "4e", 0.1874, 0.1874, 0.1874], ["F", "1b", 0.5, 0.5, 0.5]], "relaxed_in": "r²SCAN", "starting_structure": "a calculated one, made by putting other elements into a structure from the Materials Project or the Crystallography Open Database and relaxing it with the learned potential PET-OMat"}, "ground_state": {"method": "r²SCAN", "program": "dft", "energy_above_hull_meV_per_atom": 18, "band_gap_eV": 0.67, "magnetic_order": "none"}, "notes_on_the_results": {"notes": ["The gap with spin–orbit coupling is HSE06's, less the 0.03 eV that the coupling takes from the gap in r²SCAN on this structure."]}, "run_times": {"this_property": ["HSE06 single point with band energies (9 atoms, 108 k-points, bands at 2 k-points): 18 s on 16 vCPUs (AMD EPYC).", "r²SCAN+SOC single point with band energies (9 atoms, 108 k-points, with a search for the band edges over many further k-points): 12 s on 16 vCPUs (AMD EPYC).", "Together these used 8.0 vCPU-minutes.", "Of these, the runs added for a study of the band edges with spin–orbit coupling (methods run: r²SCAN+SOC) used 3.2 vCPU-minutes.", "A calculation may also rest on runs that weren't added for it."]}}